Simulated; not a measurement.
{"formula": "PdAg4Au4", "space_group": "I4/mmm", "property": "plasma frequency and Fermi velocity", "method": {"name": "r²SCAN", "program": "The DFT code and BoltzTraP2 26.3.1", "known_error": "In our tests on 28 metals, its plasma frequencies missed the measured ones by 13% in the median and were mostly too high, most of all in the magnets Fe and FeSn, at 1.7 and 2.6 times the measured."}, "notes": ["BoltzTraP2 interpolated the bands from 357 irreducible k-points. The sums over the Fermi surface are at 300 K, without spin–orbit coupling. The plasma frequency is Drude's, unscreened. All electrons are taken to have one mean free path λ, which isn't calculated. Correlations that make electrons heavier are left out."], "values": {"plasma_frequency_eV": 6.41, "rms_fermi_velocity_1e5_m_per_s": 10.7, "resistivity_times_mean_free_path_1e-16_ohm_m2": 13.6, "lowest_plasma_frequency_eV": 5.51, "highest_plasma_frequency_eV": 6.82, "resistivity_times_mean_free_path_along_best_axis_1e-16_ohm_m2": 12.2, "resistivity_times_mean_free_path_along_worst_axis_1e-16_ohm_m2": 17.6}, "structure": {"cell": {"a": 8.605, "c": 4.157}, "sites": [["Pd", "2a", 0, 0, 0], ["Ag", "8h", 0.335, 0.335, 0], ["Au", "8i", 0.3301, 0, 0]], "relaxed_in": "r²SCAN", "starting_structure": "a calculated one from the Alexandria database"}, "ground_state": {"method": "r²SCAN", "program": "dft", "energy_above_hull_meV_per_atom": 11, "magnetic_order": "none"}, "notes_on_the_results": {"notes": ["The plasma frequency is 6.82 eV in the ab plane and 5.51 along c, with a root mean square of 6.41. On their own k-mesh, these sums have 0.24 states per eV and atom at the Fermi level.", "The resistivity times λ is 12.2 × 10⁻¹⁶ Ω m² in the ab plane and 17.6 along c, with a harmonic mean of 13.6.", "The remaining notes are on the crystal's structure and ground state.", "Another structure of this formula, one from Alexandria in space group I4/mmm too but with its atoms arranged differently, lies 6 meV per atom below the crystal."]}, "run_times": {"this_property": ["r²SCAN single point with band energies (9 atoms, 320 k-points, bands at 78 k-points): 20 s on 4 vCPUs (AMD EPYC).", "r²SCAN single point with band energies, 4 runs (9 atoms, 320 k-points): from 11 s to 21 s (both of those: bands at 320 k-points) on 16 vCPUs (AMD EPYC), summing to 64 s.", "BoltzTraP2, band interpolation and Boltzmann transport, 3 runs (9 atoms, 6 bands): from 12 s (78 irreducible k-points) to 13 s (357 irreducible k-points) on 4 vCPUs (Intel Xeon), summing to 37 s.", "Together these used 21 vCPU-minutes."]}}